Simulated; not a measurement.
{"formula": "ScAuSn", "space_group": "F-43m", "property": "second-order optical susceptibility", "method": {"name": "r²SCAN perturbation theory to third order, for the electrons at low frequency with the ions held", "program": "The DFT code, with our own scripts for the figures over directions", "known_error": "The error of these figures isn't known, since our tests against measurement counted no such run."}, "notes": ["The response has local fields but no excitons, and keeps r²SCAN's own gap, which is about 0.3 eV on its k-mesh, though a mesh can miss the band edges.", "A direction in square brackets is a lattice vector's.", "If spin–orbit coupling, which this response leaves out, makes the real gap narrower than r²SCAN's is without it, the electrons' response is probably larger, and if it closes or inverts the gap these values don't hold.", "The remaining notes are on the crystal's structure and ground state.", "In an intermetallic compound, boride, carbide or silicide of a transition metal, the gap in r²SCAN can be too wide as well as too narrow.", "With spin–orbit coupling a gap in r²SCAN is usually too narrow, so it needn't be nearer the real one than the gap without."], "structure": {"cell": {"a": 6.464}, "sites": [["Sc", "4a", 0, 0, 0], ["Au", "4c", 0.25, 0.25, 0.25], ["Sn", "4b", 0.5, 0.5, 0.5]], "relaxed_in": "r²SCAN", "starting_structure": "a measured one from the Crystallography Open Database"}, "values": {"powder_d_pm_per_V": null, "largest_d_with_pump_and_harmonic_polarised_alike_pm_per_V": null}, "ground_state": {"method": "r²SCAN", "program": "dft", "energy_above_hull_meV_per_atom": 0, "magnetic_order": "none"}, "notes_on_the_results": {"notes": ["This run failed a check, so its figures are only in these notes, as calculated, and aren't given as values. In r²SCAN the gap is only 0.23 eV, which is too small for us to rely on a response of third order.", "d = χ⁽²⁾/2 in pm/V, with x, y and z along a, b and c: d₁₄ = −301, and symmetry gives the rest.", "Kurtz and Perry's root mean square over orientations, as for a powder, is 254 pm/V. With the pump and its harmonic polarised alike, d reaches 347 pm/V, along [111].", "The electrons' refractive index at low frequency is 4.272. Miller's ratio, the powder's d over the cube of the mean susceptibility of 17.3, is 0.049 pm/V. The run bounds its own numerical error at 0.12 pm/V in an entry of d."]}, "run_times": {"this_property": ["r²SCAN DFPT Raman tensors and χ⁽²⁾ with their ground state (3 atoms, 5×5×5 k-mesh, 9×9×9 k-mesh for the density and further k-points of its own for the field's response): 39 s on 16 vCPUs (AMD EPYC)."]}}